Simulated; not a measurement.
{"formula": "K2LiSnF6", "space_group": "R-3m", "property": "spin–orbit splittings at the band edges", "method": {"name": "r²SCAN with spin–orbit coupling", "program": "dft", "known_error": "In our tests on 11 semiconductors with no atom heavier than tellurium, r²SCAN's split-off energies were typically 5% under the measured ones (in Carrier and Wei, arXiv:cond-mat/0403409), while its gaps are usually too narrow, and its spin splittings have had only one test against measurement (Sakano et al., arXiv:1205.3005)."}, "notes": ["The bands, and so the gap, were made self-consistent with spin–orbit coupling, with no atom moved.", "The crystal has an inversion, which with time reversal keeps every level twofold, so no band's spins are split.", "Coordinates of k are in the reciprocal axes of the conventional cell.", "The remaining notes are on the crystal's structure and ground state.", "The gap of a halide in r²SCAN is typically 25 to 35% too narrow, by our tests."], "values": {"r²SCAN_gap_without_the_coupling_eV": 2.62, "r²SCAN_gap_with_the_coupling_eV": 2.62, "valence_top_at": "near k = (0.33, 0.33, 0)", "conduction_bottom_at": "zone-boundary point k = (0, 0, 1.5)", "valence_spin_splitting_meV": 0, "valence_spin_splitting_coefficient_α_eV_Å": 0, "conduction_spin_splitting_meV": 0, "conduction_spin_splitting_coefficient_α_eV_Å": 0}, "structure": {"cell": {"a": 5.911, "c": 31.819}, "sites": [["K", "6c", 0, 0, 0.1174], ["K", "6c", 0, 0, 0.2688], ["Li", "6c", 0, 0, 0.3963], ["Sn", "3a", 0, 0, 0], ["Sn", "3b", 0, 0, 0.5], ["F", "18h", 0.1581, 0.8419, 0.4646], ["F", "18h", 0.1644, 0.8356, 0.0518]], "relaxed_in": "r²SCAN", "starting_structure": "a calculated one from the Open Quantum Materials Database"}, "ground_state": {"method": "r²SCAN", "program": "dft", "energy_above_hull_meV_per_atom": 80, "magnetic_order": "none"}, "notes_on_the_results": {"notes": ["Without the coupling, neither edge is a threefold level that lies clear of the other bands, so no split-off energy is given."]}, "run_times": {"this_property": ["r²SCAN+SOC single point with band energies (20 atoms, 32 k-points, with a search for the band edges over many further k-points): 18 s on 16 vCPUs (Intel Xeon)."]}}